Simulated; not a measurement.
{"formula": "C12H12CuN2O7S", "space_group": "P-1", "property": "relaxed structure and formation energy", "method": {"name": "r²SCAN+rVV10", "program": "dft", "known_error": "On molecular and organic crystals with hydrogen in our tests, none with a Hubbard U, it put 14 formation energies 0.1 eV per atom below their measured enthalpies, and made volumes 5% too small, on average. Its competing phases and elements may have used any of our builds. Put on one zero, their energies agreed within 0.13 meV per atom in nine of ten, but about one magnetic run in fifty ended in another state."}, "notes": ["The hull is built from a list of measured and predicted phases of these elements, in the same method. Most of those were relaxed by a learned potential and then loosely by DFT, which in a few left the potential's cell as it was.", "In our tests the cohesive energies of 22 transition metals missed by 0.4 eV per atom on average, and a compound carries its elements' errors in proportion.", "The formation energy leaves out zero-point energy, which matters with so much hydrogen, and in our tests those of compounds rich in N–H bonds lay 0.06 to 0.19 eV per atom below their measured enthalpies.", "An organic compound can lie far above the hull and still keep, since its bonds change only over high barriers.", "The groups are judged by their atoms' distances, and leave out bonds to metals.", "A label such as N1 counts that element's sites, in the structure's order.", "The formation energy is relative to N₂ molecules, H₂ molecules, fcc Cu, graphite, O₂ molecules and orthorhombic S₈.", "Our list of phases has no other structure of this formula, so none was compared.", "r²SCAN binds monovalent Cu in oxides too weakly against divalent Cu and the metal, by about 0.1 eV for each Cu atom in our test against measurement. So it makes Cu₂O unstable against CuO and Cu, though the real one is stable.", "Without a U, the gap in r²SCAN+rVV10 of a compound with moments on an open d shell can be several times too narrow.", "r²SCAN+rVV10 can choose the wrong magnetic order, or give one to a crystal that really has none."], "structure": {"cell": {"a": 7.649, "b": 7.968, "c": 11.909, "alpha": 84.67, "beta": 78.33, "gamma": 68.58}, "sites": [["N", "2i", 0.006, 0.2103, 0.0274], ["N", "2i", 0.1712, 0.0642, 0.172], ["H", "2i", 0.031, 0.8207, 0.501], ["H", "2i", 0.0519, 0.0474, 0.2195], ["H", "2i", 0.109, 0.8266, 0.9309], ["H", "2i", 0.086, 0.3094, 0.4942], ["H", "2i", 0.1467, 0.6685, 0.1003], ["H", "2i", 0.0939, 0.6801, 0.3113], ["H", "2i", 0.118, 0.4265, 0.7855], ["H", "2i", 0.2841, 0.0419, 0.2114], ["H", "2i", 0.2312, 0.642, 0.6539], ["H", "2i", 0.2603, 0.369, 0.24], ["H", "2i", 0.4183, 0.3452, 0.8666], ["H", "2i", 0.4478, 0.1724, 0.0495], ["Cu", "2i", 0.3167, 0.0152, 0.4662], ["C", "2i", 0.0119, 0.6968, 0.073], ["C", "2i", 0.1326, 0.3546, 0.8667], ["C", "2i", 0.1655, 0.1602, 0.0738], ["C", "2i", 0.2434, 0.6086, 0.3154], ["C", "2i", 0.3004, 0.3071, 0.9127], ["C", "2i", 0.3182, 0.2115, 0.0144], ["C", "2i", 0.3339, 0.6952, 0.3706], ["C", "2i", 0.3364, 0.4362, 0.2758], ["C", "2i", 0.3545, 0.3225, 0.5698], ["C", "2i", 0.3778, 0.571, 0.665], ["C", "2i", 0.47, 0.3952, 0.6236], ["C", "2i", 0.4726, 0.6554, 0.7132], ["O", "2i", 0.0785, 0.2088, 0.4543], ["O", "2i", 0.1833, 0.4101, 0.5707], ["O", "2i", 0.2008, 0.9634, 0.6941], ["O", "2i", 0.225, 0.8516, 0.416], ["O", "2i", 0.2947, 0.8784, 0.881], ["O", "2i", 0.4376, 0.1657, 0.5206], ["O", "2i", 0.4922, 0.0374, 0.2726], ["S", "2i", 0.3599, 0.8818, 0.7557]], "relaxed_in": "r²SCAN+rVV10", "before_relaxation": {"source": "a measured one from the Crystallography Open Database", "space_group": "P-1", "cell": {"a": 7.727, "b": 8.086, "c": 12.158, "alpha": 84.32, "beta": 77.99, "gamma": 69.05}, "sites": [["N", "2i", 0.0078, 0.208, 0.0297], ["N", "2i", 0.1623, 0.0799, 0.175], ["H", "2i", 0.01, 0.824, 0.503], ["H", "2i", 0.072, 0.059, 0.214], ["H", "2i", 0.083, 0.819, 0.938], ["H", "2i", 0.09, 0.291, 0.486], ["H", "2i", 0.1156, 0.6805, 0.0995], ["H", "2i", 0.1227, 0.6812, 0.305], ["H", "2i", 0.1273, 0.3988, 0.7996], ["H", "2i", 0.254, 0.065, 0.203], ["H", "2i", 0.2602, 0.6221, 0.6558], ["H", "2i", 0.2731, 0.3978, 0.2422], ["H", "2i", 0.4004, 0.3283, 0.8741], ["H", "2i", 0.4242, 0.1829, 0.0436], ["Cu", "2i", 0.3189, 0.0157, 0.4664], ["C", "2i", 0.0056, 0.707, 0.0711], ["C", "2i", 0.1368, 0.3398, 0.869], ["C", "2i", 0.161, 0.1648, 0.0755], ["C", "2i", 0.2454, 0.6197, 0.3156], ["C", "2i", 0.2997, 0.297, 0.9141], ["C", "2i", 0.3144, 0.2111, 0.0147], ["C", "2i", 0.3345, 0.7017, 0.3711], ["C", "2i", 0.3358, 0.4508, 0.2768], ["C", "2i", 0.358, 0.3169, 0.5692], ["C", "2i", 0.3851, 0.5608, 0.6622], ["C", "2i", 0.4745, 0.3874, 0.622], ["C", "2i", 0.4788, 0.641, 0.7107], ["O", "2i", 0.0807, 0.2037, 0.4582], ["O", "2i", 0.1919, 0.4047, 0.5692], ["O", "2i", 0.2143, 0.9439, 0.6938], ["O", "2i", 0.2278, 0.8565, 0.4153], ["O", "2i", 0.3065, 0.8564, 0.8751], ["O", "2i", 0.4375, 0.1623, 0.5229], ["O", "2i", 0.483, 0.0588, 0.275], ["S", "2i", 0.3701, 0.8627, 0.7533]]}}, "values": {"formation_energy_eV_per_atom": -0.455, "energy_above_hull_meV_per_atom": 204, "cohesive_energy_eV_per_atom": 4.95, "band_gap_eV": 1.76, "gap_is_direct": false, "least_direct_gap_eV": 1.77, "density_g_per_cm3": 1.97, "volume_Å3_per_atom": 9.45, "magnetic_order": "antiferromagnetic", "kind_of_order_is_decided_in_this_method": true, "net_moment_μB_per_formula_unit": 0.0, "covalent_groups_of_non_metals_per_formula_unit": {"C5H7N2": 1, "H2O": 1, "C7H3O6S": 1}, "dimensions_of_bonding": 1, "is_polar": false, "nearest_neighbours_Å": {"H–O": 0.99, "N–H": 1.02, "H–C": 1.08, "C–O": 1.24, "N–C": 1.34, "C–C": 1.36, "O–S": 1.46, "Cu–O": 1.88}, "neighbours": {"N1": "1 H at 1.05 Å and 2 C at 1.35 Å (C–N–C 123°)", "N2": "2 H at 1.02 Å (118° apart) and 1 C at 1.34 Å", "H1 and H4": "1 O at 0.99 Å, facing 1 O at 1.70 Å (O–H···O 156 to 174°)", "H2": "1 N at 1.02 Å, facing 1 O at 2.02 Å (N–H···O 174°)", "H3": "1 N at 1.05 Å, facing 1 O at 1.61 Å (N–H···O 173°)", "H5, H6, H7, H9, H10, H11 and H12": "1 C at 1.08 Å", "H8": "1 N at 1.02 Å, facing 1 O at 1.87 Å (N–H···O 170°)", "Cu": "6 O (4 at 1.88 to 1.98 and 2 at 2.45 to 2.72 Å) [CuO₆ octahedron, uneven bonds, angles 80 to 99°; 1 more O at 3.22 Å]", "C1": "1 H at 1.08 Å, 1 N at 1.35 Å and 1 C at 1.36 Å (N–C–C 121°)", "C2, C4, C5, C6, C8 and C10": "1 H at 1.08 Å and 2 C at 1.36 to 1.42 Å (C–C–C 118 to 122°)", "C3": "2 N at 1.34 and 1.35 Å and 1 C at 1.41 Å", "C7": "1 O at 1.31 Å and 2 C at 1.42 Å", "C9": "2 O at 1.24 and 1.31 Å (121° apart) and 1 C at 1.48 Å", "C11": "3 C (1 at 1.40, 1 at 1.42 and 1 at 1.48 Å)", "C12": "2 C at 1.38 and 1.40 Å (120° apart) and 1 S at 1.76 Å", "O1": "2 H at 0.99 Å (107° apart) and 1 Cu at 1.93 Å", "O2": "1 C at 1.24 Å", "O3 and O7": "1 S at 1.46 to 1.47 Å and 1 Cu at 2.45 to 2.72 Å (S–O–Cu 113 to 125°)", "O4": "1 C at 1.31 Å and 1 Cu at 1.88 Å (C–O–Cu 124°)", "O5": "1 S at 1.48 Å", "O6": "1 C at 1.31 Å and 2 Cu at 1.93 and 1.98 Å", "S": "3 O (1 at 1.46, 1 at 1.47 and 1 at 1.48 Å) and 1 C at 1.76 Å"}, "shortest_distances_of_other_pairs_Å": {"Cu–C": 2.84, "Cu–Cu": 2.99}, "lowest_mixture_of_other_formulas": [{"formula": "NH4HCO3", "space_group": "Pccn", "share_of_atoms": 0.571, "formation_energy_eV_per_atom": -0.965, "structure_is_from": "the Materials Project"}, {"formula": "C", "share_of_atoms": 0.286}, {"formula": "H2O", "space_group": "R-3", "share_of_atoms": 0.086, "formation_energy_eV_per_atom": -1.067, "structure_is_from": "the Materials Project"}, {"formula": "CuS", "space_group": "R-3m", "share_of_atoms": 0.057, "formation_energy_eV_per_atom": -0.291, "structure_is_from": "our own calculations"}], "energy_above_that_mixture_meV_per_atom": 204}, "measured": ["Measured at 295 K: a = 7.727 Å, b = 8.086 Å, c = 12.158 Å, α = 84.32°, β = 77.99° and γ = 69.05° (Fan and Zhu, Acta Crystallographica E, 2005; COD 2207311). The relaxed volume is 4.6% smaller. In the measured cell, the relaxed fractional coordinates put every atom but H within 0.19 Å of its measured place, and every H within 0.29 Å. A measured place of H is often rough, above all where it was found with X-rays, which hardly see H and put it too near the atom that it is bonded to."], "notes_on_the_results": {"notes": ["DFT reaches this structure both by itself and after a learned potential has taken the relaxation's first steps. No distortion of lower symmetry was looked for, except any that an order of spins or orbitals brings, so the crystal may be unstable against one.", "Through its 6 O, Cu shares an edge with 1 Cu, and corners with 2 S. Through its 3 O, S shares corners with 2 Cu. That count leaves out N and C.", "The strongest bonds, judged by their lengths, form chains and separate C₅H₇N₂ groups, and the shortest contact between those is H–O at 1.61 Å. Between atoms other than H it is N–O at 2.65 Å.", "The CuS in the mixture lies 8 meV per atom below a measured form, which is in space group P6_3/mmc (COD 9009723).", "The band gap is indirect, from the zone-boundary point k = (0, 0.5, 0.5) to the zone-boundary point k = (0.5, 0.5, 0). The least direct gap lies at the zone-boundary point k = (0.5, 0.5, 0.5). Here k is in the reciprocal axes of the conventional cell."]}, "run_times": {"relaxation_and_ground_state": ["The learned potential PET-MAD, first guess at the structure, which DFT may not use (70 atoms): 45 s on 4 vCPUs (AMD EPYC).", "r²SCAN+rVV10 single point, 25 runs: from 7 s (70 atoms, 12 k-points, light settings) to 27 s (140 atoms, 9 k-points, spin-polarised, light settings) on 16 vCPUs (AMD EPYC), summing to 7.9 min.", "r²SCAN+rVV10 relaxation, 5 runs (70 atoms, spin-polarised): from 29 s (12 k-points, 10 steps) to 2.0 min (75 k-points, 2 steps) on 16 vCPUs (AMD EPYC), summing to 6.9 min.", "r²SCAN+rVV10 single point with band energies, 2 runs (70 atoms, 75 k-points, spin-polarised): 3.3 min (bands at 51 k-points) and 3.7 min (bands at 96 k-points) on 16 vCPUs (AMD EPYC).", "Together these used 5.9 vCPU-hours."]}}